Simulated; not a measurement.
{"formula": "Mg2Mo3O8", "space_group": "P6_3mc", "property": "point defect", "of": {"defect": "Mo on Mg's site", "site": ["Mg", "2b", "1/3", "2/3", 0.4355]}, "method": {"name": "r²SCAN supercell at one k-point, searched from several starting structures in PBEsol, relaxed in VASP, given its energies by single points in our DFT code, corrected for its size, and set against HSE06's band edges", "program": "VASP 6.6.1 for the supercells' structures, with our DFT code for their energies, our DFT code for the band edges and the permittivity, and pydefect 0.10.1 for the correction", "known_error": "This sort of defect wasn't checked systematically, but donors' levels deeper than 0.1 eV were 0.4 eV from measured ones on average, and anion vacancies' 0.6 eV; formation energies were 0.5 eV off for Schottky and Frenkel pairs, nearly all in halides, and a like calculation of neutral oxygen vacancies was 0.8 eV off. All those tests but the oxygen vacancies' had VASP's energies for the supercells, and not our DFT code's. The cells weren't relaxed again in our DFT code, which would usually change the energies only slightly. A capture's relaxation and emission peak are more sensitive to that."}, "notes": ["The remaining notes are on the crystal's structure and ground state.", "The gap in r²SCAN is typically 20 to 30% too narrow, by our tests."], "caution": "Some of these results are doubtful; see the notes after them.", "values": {"host_band_gap_eV": 2.98, "stable_charges": [3, 2, 1, 0], "further_charges_may_be_stable": true, "transition_levels": [{"charges": "+3/+2", "above_valence_band_eV": 0.43, "below_conduction_band_eV": 2.55}, {"charges": "+2/+1", "above_valence_band_eV": 0.98, "below_conduction_band_eV": 2.0}, {"charges": "+1/0", "above_valence_band_eV": 2.32, "below_conduction_band_eV": 0.66}], "formation_energy_with_fermi_level_at_valence_band_top_eV": {"+3": -3.03, "+2": -2.6, "+1": -1.61, "0": 0.71}, "formation_energy_with_fermi_level_in_mid_gap_eV": -0.12, "growth_for_these_energies": {"favours_the_defect": "most", "chemical_potentials_from_elements_at_0_K_eV": {"Mo": 0.0, "Mg": -3.15}, "in_equilibrium_with": ["elemental Mo", "solid MoO₂ from the Materials Project"]}, "opposite_growth": {"chemical_potentials_from_elements_at_0_K_eV": {"Mo": -1.72, "Mg": -3.52}, "in_equilibrium_with": ["solid MgO from the Materials Project", "solid MgMoO₄ from the Materials Project"], "adds_to_formation_energy_eV": 1.36}, "unpaired_electrons": {"+3": 1, "+2": 2, "+1": 3, "0": 2}, "capture_of_a_carrier": {"charge_before": 2, "captures": "electron", "zero_phonon_line_eV": 2.0, "relaxation_energy_eV": 0.29, "mean_phonon_energy_meV": 71, "huang_rhys_factor": null, "classical_barrier_to_nonradiative_capture_eV": null, "emission_peak_if_radiative_eV": 1.7, "emission_width_at_300_K_eV": 0.36}}, "structure": {"cell": {"a": 5.754, "c": 9.923}, "sites": [["Mg", "2b", "1/3", "2/3", 0], ["Mg", "2b", "1/3", "2/3", 0.4355], ["Mo", "6c", 0.1455, 0.8545, 0.6968], ["O", "2a", 0, 0, 0.0543], ["O", "2b", "1/3", "2/3", 0.8024], ["O", "6c", 0.1674, 0.8326, 0.3138], ["O", "6c", 0.4875, 0.5125, 0.5806]], "relaxed_in": "r²SCAN", "starting_structure": "a measured one from the Crystallography Open Database"}, "ground_state": {"method": "r²SCAN", "program": "our DFT code", "energy_above_hull_meV_per_atom": 0, "magnetic_order": "none"}, "notes_on_the_results": {"notes": ["Charges from +3 to 0 were calculated, in a supercell of 78 atoms whose images lie 9.9 Å apart. There, at one mean-value k-point, away from Γ, VASP relaxed 14 defect structures with PBEsol, and then, with r²SCAN, the best at each charge that the defect held. A relaxation stops, often at its first step in the second functional, once it is predicted to gain under 4 meV more in the first or 8 meV in the second, and that gain is counted. One that runs out of steps may have up to 50 meV left. The size correction (after Kumagai and Oba) uses a static permittivity of 6.8 to 13.8 by axis. Of two sites it is on the one that is lowest at a charge of +2, by 1.04 eV in PBEsol. Its other charges were started only there, and on another site its levels may differ.", "Aligned by the mean electrostatic potential, HSE06's valence-band top lies 0.58 eV below r²SCAN's, and its conduction-band bottom 0.41 eV above r²SCAN's, whose gap is 1.99 eV with the supercell's settings. Unless it is said below, a deep level stays put while those edges move, so its depth changes by that edge's shift.", "The formation energies and levels are from single points in our DFT code with r²SCAN, at the same k-point, on the structures that VASP relaxed: the perfect cell's and the defect's at charges of +3, +2, +1 and 0. The elements' energies are our DFT code's too, as the chemical potentials are. The structures, the spins, the orbitals that decide which states count and the relaxation that follows a capture are VASP's. So are r²SCAN's own gap and band edges above, and the energy by which the perfect crystal traps a carrier, which therefore compares only roughly with the energies here.", "At a charge of +2, with two unpaired electrons and 79% of the atoms' spin on one Mo, it has 6 O at 1.99 to 2.07 Å, where Mg had 6 O at 2.05 to 2.11 Å. At a charge of +1, with three unpaired electrons and 73% of the atoms' spin on one Mo, it has 6 O at 2.02 to 2.11 Å, where Mg had 6 O at 2.05 to 2.11 Å. At a charge of +3, with one unpaired electron and 77% of the atoms' spin on one Mo, it has 6 O at 1.91 to 2.04 Å, where Mg had 6 O at 2.05 to 2.11 Å. At a charge of 0, with two unpaired electrons and 82% of the atoms' spin on one Mo, it has 6 O at 2.00 to 2.13 Å, where Mg had 6 O at 2.05 to 2.11 Å.", "At a charge of +2 the defect can capture an electron from the conduction-band bottom, which frees 2.00 eV. The atoms then move, by 0.7 amu^½ Å in mass-weighted distance, and give 0.29 eV to phonons, so the emission peaks at 1.70 eV. Of that relaxation, 0.12 eV is the correction for the cell's size, mostly for the ions' polarisation beyond it. The motion and its forces are only those within the cell. By the forces that set off that motion, the phonons' mean energy is 71 meV. That makes the band 0.34 eV wide at half its height in the cold, and 0.36 eV at 300 K. The classical barrier to capture and the Huang–Rhys factor are too sensitive to the small forces that were left on the initial structure to be given. Any error in HSE06's gap passes into these energies. Stiff modes rule the phonons' mean energy, so a Huang–Rhys factor made from it would be a lower bound. The electron is taken from its band's edge, though by this method it first traps itself in this crystal, by 0.42 eV, which would lower the zero-phonon line by as much. In our tests in GaN, this method's emission peaks were 0.15 to 0.9 eV too low.", "Where Mo has a partly filled d or f shell, its levels are less sure, since r²SCAN misplaces such a shell. No run was made at a negative charge, since the search stops where PBEsol shows no level of the defect's own for more electrons, so such a state isn't ruled out.", "O₂ is taken as no richer than at 1000 K and 1 bar, and all else is at 0 K. With the Fermi level less than 1.61 eV above the valence-band top its energy is below zero, so it would form until it had pushed the Fermi level back.", "The size correction reaches 1.5 eV, so the energy at a charge of +3 is less sure. The level (+3/+2) lies inside r²SCAN's own valence band, and would leave the gap if it moved with that edge to HSE06's. By this method, the last hole at a charge of +3 is bound hardly more deeply, if at all, than one that traps itself in the perfect crystal, which gains 0.61 eV with its self-interaction avoided. So it may belong or pass to the host, and that charge may not be stable. Each charge's spin was chosen in PBEsol, at a k-point that splits degenerate levels, so a higher one may be the true one. Only the nearest neighbours are listed, so longer bonds may be left out. In such a compound of Mo, HSE06's gap may be too wide as well as too narrow, and the levels' depths err with it. The edges' error also passes into the formation energies of charged states, and of those with a shallow or localised carrier."]}, "run_times": {"this_property": ["Our DFT code, r²SCAN single point, 6 runs: from 14 s (26 atoms, 48 k-points) to 2.2 min (78 atoms, 1 k-point, spin-polarised, charged cell) on 4 vCPUs (Intel Xeon), summing to 6.5 min.", "Our DFT code, HSE06 single point with band energies (26 atoms, 48 k-points, bands at 1 k-point): 59 s on 16 vCPUs (AMD EPYC).", "Our DFT code, r²SCAN single point with band energies (26 atoms, 75 k-points, bands at 4 k-points): 21 s on 4 vCPUs (Intel Xeon).", "Our DFT code, r²SCAN DFPT Γ-point phonons, permittivity and Born charges with their ground state (26 atoms, 75 k-points, further k-points of its own for the field's response): 3.0 min on 16 vCPUs (Intel Xeon).", "pydefect, finite-size charge corrections, 13 runs: 2 to 3 s each on 4 vCPUs, summing to 36 s.", "Its runs, timed or not, include those on the perfect crystal, and any on an element, but not those behind its hull of competing phases."]}}